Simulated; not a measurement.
{"formula": "Al3BC3", "space_group": "P6_3cm", "property": "point defect", "of": {"defect": "Si on B's site", "site": ["B", "4b", "1/3", "2/3", 0.2608]}, "method": {"name": "HSE06 supercell at one k-point, with the atoms held where r²SCAN left them after a search in PBEsol, and corrected for its size", "program": "VASP 6.6.1, with our DFT code for the band gap and the permittivities, and pydefect 0.10.1 for the correction"}, "notes": ["VASP then ran HSE06 on six of the defect's structures and on the perfect cell, with the atoms held. Those are the states that were stable in r²SCAN or might become so, and the hybrid hasn't tested any other charge. The valence-band top is the perfect cell's highest level, moved by r²SCAN's step from its k-point to the true top, and the gap of 2.6 eV is HSE06's by our DFT code.", "Only the nearest neighbours are listed, so longer bonds may be left out.", "The remaining notes are on the crystal's structure and ground state.", "The gap in r²SCAN is typically 20 to 30% too narrow, by our tests."], "caution": "Some of these results are doubtful; see the notes after them.", "values": {"host_band_gap_eV": 2.58, "stable_charges": [1, -1, -3], "further_charges_may_be_stable": true, "transition_levels": [{"charges": "+1/-1", "above_valence_band_eV": 1.03, "below_conduction_band_eV": 1.55}, {"charges": "-1/-3", "above_valence_band_eV": 2.17, "below_conduction_band_eV": 0.41}]}, "structure": {"cell": {"a": 5.901, "c": 15.854}, "sites": [["Al", "2a", 0, 0, 0], ["Al", "4b", "1/3", "2/3", 0.0288], ["Al", "6c", 0.3201, 0, 0.1442], ["Al", "6c", 0.3474, 0, 0.8894], ["B", "2a", 0, 0, 0.2767], ["B", "4b", "1/3", "2/3", 0.2608], ["C", "2a", 0, 0, 0.186], ["C", "2a", 0, 0, 0.3665], ["C", "4b", "1/3", "2/3", 0.1702], ["C", "4b", "1/3", "2/3", 0.3512], ["C", "6c", 0.3331, 0, 0.0169]], "relaxed_in": "r²SCAN", "starting_structure": "a calculated one from the Alexandria database"}, "ground_state": {"method": "r²SCAN", "program": "our DFT code", "energy_above_hull_meV_per_atom": 0, "magnetic_order": "none"}, "notes_on_the_results": {"notes": ["Charges from +1 to −3 were calculated, in a supercell of 126 atoms whose images lie 10.2 Å apart. There, at one mean-value k-point, away from Γ, VASP relaxed 15 defect structures with PBEsol, and then, with r²SCAN, the best at each charge that the defect held. A relaxation stops, often at its first step in the second functional, once it is predicted to gain under 4 meV more in the first or 8 meV in the second, and that gain is counted. One that runs out of steps may have up to 50 meV left. The size correction (after Kumagai and Oba) uses a static permittivity of 8.8 to 16.7 by axis. Of two sites it is on the one that is lowest at a charge of +1, by 0.09 eV in PBEsol. Its other charges were started only there, and on another site its levels may differ.", "As the Fermi level rises through the gap, the defect's charge goes from +1 to −1, then −3. (+1/−1) lies 1.03 eV above the valence-band top and 1.55 eV below the conduction-band bottom. It takes more than one electron at once (negative U), and there the charge 0 lies 0.10 eV higher. (−1/−3) lies 2.17 eV above the valence-band top and 0.41 eV below the conduction-band bottom. It takes more than one electron at once, but there the charge −2 lies 0.02 eV higher, so near that a negative U isn't shown.", "Counting from the valence-band top, the study from r²SCAN's energies, in the same gap, has (+1/−1) at 1.15 eV; (−1/−2) at 2.22 eV; (−2/−3) at 2.26 eV.", "At a charge of +1, it has 2 C at 1.68 Å, where B had 2 C at 1.43 Å. At a charge of −1, it has 2 C at 1.76 Å, where B had 2 C at 1.43 Å, and lies 0.7 Å off the site. At a charge of −3, it has 2 C at 1.83 Å and 2 B at 2.16 Å, where B had 2 C at 1.43 Å, and lies 0.8 Å off the site.", "HSE06 often makes so wide a gap too narrow, by a few tenths of an eV or, in the widest, by over 2 eV, so levels may lie further from one edge or both than is given, and one just inside the true gap may be missed."], "on_the_method": {"known_error": "Twenty donors' levels were 0.13 eV from measured ones on average, but the eight deeper than 0.1 eV were 0.3 off and the worst 1.2."}}, "run_times": {"this_property": ["Our DFT code, r²SCAN single point (42 atoms, 32 k-points): 20 s on 4 vCPUs (Intel Xeon).", "Our DFT code, HSE06 single point with band energies (42 atoms, 32 k-points, bands at 1 k-point): 2.8 min on 16 vCPUs (Intel Xeon).", "Our DFT code, r²SCAN single point with band energies (42 atoms, 50 k-points, bands at 4 k-points): 18 s on 16 vCPUs (Intel Xeon).", "Our DFT code, r²SCAN DFPT Γ-point phonons, permittivity and Born charges with their ground state (42 atoms, 50 k-points, further k-points of its own for the field's response): 4.0 min on 16 vCPUs (Intel Xeon).", "pydefect, finite-size charge corrections, 26 runs: 2 to 7 s each on 4 vCPUs (AMD EPYC), summing to 1.7 min.", "Its runs, timed or not, include those on the perfect crystal, and the semilocal search for the defect's structures."]}}